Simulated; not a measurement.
{"series": "The ions of PtBr(CO)ₙ, in the gas", "what_changes": "the number of CO ligands, n", "about": "These values are gathered from the members' own records, and the series may have further members that aren't given here. A pair of members is compared in the methods that have both. The methods disagree on it if two put it in opposite orders, each by more than any stated margin, and it's otherwise too close to tell if one is within that margin. Signs are counted likewise. A percentage is null where the mean size is within the margin. Agreement between methods doesn't show that they're right.", "quantities": [{"quantity": "the vertical ionisation energy, in eV", "methods_and_checks": ["Single points in PySCF, in a triple-zeta basis with diffuse functions (quadruple zeta for CCSD(T)), on ωB97X-D3(BJ) structures, with a shared spin–orbit shift and, unless the value is vertical, zero-point energy. A member may never have been made. The check that follows covers only the members that are marked as within it. On 24 measured vertical ionisation energies of transition metals' compounds (d⁰ and d¹⁰ halides and oxides, metallocenes and two carbonyls), ωB97M-V is off by a mean of 0.22 eV (2.3%), which passes the limit of 5% that was set beforehand, as do its trends."], "members": [{"member": "PtBr", "note": "The spin–orbit shift, which is only rough for a transition metal's ions, is 0.12 eV for this value.", "ωB97M-V": 9.32, "PBE0-D3(BJ)": 9.23, "r²SCAN-D4": 9.09, "B2GP-PLYP-D3(BJ)": 9.33, "CCSD(T)": 9.29}, {"member": "PtBr(CO)", "ωB97M-V": 9.64, "PBE0-D3(BJ)": 9.67, "r²SCAN-D4": 9.69, "B2GP-PLYP-D3(BJ)": 9.72, "CCSD(T)": 9.72}, {"member": "PtBr(CO)2", "ωB97M-V": 8.64, "PBE0-D3(BJ)": 8.62, "r²SCAN-D4": 8.61, "B2GP-PLYP-D3(BJ)": 8.56, "CCSD(T)": 8.5}], "agreement": {"margin": 0.05, "all methods": {"on_each_member's_sign": {"agree": 3, "disagree": 0}, "on_each_pair's_order": {"agree": 3, "disagree": 0}}, "PBE0-D3(BJ) against ωB97M-V": {"on_each_member's_sign": {"agree": 3, "disagree": 0}, "on_each_pair's_order": {"agree": 3, "disagree": 0}, "mean_difference": -0.0267, "mean_absolute_difference_as_percent_of_the_mean_size": 0.5, "mean_absolute_difference_in_changes_between_members_as_percent_of_their_mean_size": 12.0}, "r²SCAN-D4 against ωB97M-V": {"on_each_member's_sign": {"agree": 3, "disagree": 0}, "on_each_pair's_order": {"agree": 3, "disagree": 0}, "mean_difference": -0.07, "mean_absolute_difference_as_percent_of_the_mean_size": 1.1, "mean_absolute_difference_in_changes_between_members_as_percent_of_their_mean_size": 28.0}, "B2GP-PLYP-D3(BJ) against ωB97M-V": {"on_each_member's_sign": {"agree": 3, "disagree": 0}, "on_each_pair's_order": {"agree": 3, "disagree": 0}, "mean_difference": 0.00333, "mean_absolute_difference_as_percent_of_the_mean_size": 0.6, "mean_absolute_difference_in_changes_between_members_as_percent_of_their_mean_size": 16.0}, "CCSD(T) against ωB97M-V": {"on_each_member's_sign": {"agree": 3, "disagree": 0}, "on_each_pair's_order": {"agree": 3, "disagree": 0}, "mean_difference": -0.03, "mean_absolute_difference_as_percent_of_the_mean_size": 0.9, "mean_absolute_difference_in_changes_between_members_as_percent_of_their_mean_size": 22.0}}}, {"quantity": "the adiabatic ionisation energy, in eV", "methods_and_checks": ["Single points in PySCF, in a triple-zeta basis with diffuse functions (quadruple zeta for CCSD(T)), on ωB97X-D3(BJ) structures, with a shared spin–orbit shift and, unless the value is vertical, zero-point energy. A member may never have been made. Each ion has the lowest form that any start reached. Other isomers weren't searched for, and may lie lower. The check that follows covers only the members that are marked as within it. On 23 measured adiabatic ionisation energies of transition metals' compounds (small oxides, carbonyls, Cp compounds and three monofluorides), ωB97M-V is off by a mean of 0.22 eV (2.9%), which passes the limit of 5% that was set beforehand, as do its trends."], "members": [{"member": "PtBr", "ωB97M-V": 9.34, "PBE0-D3(BJ)": 9.24, "r²SCAN-D4": 9.11, "B2GP-PLYP-D3(BJ)": 9.32, "CCSD(T)": 9.32}, {"member": "PtBr(CO)", "ωB97M-V": 9.68, "PBE0-D3(BJ)": 9.63, "r²SCAN-D4": 9.55, "B2GP-PLYP-D3(BJ)": 9.54, "CCSD(T)": 9.5}, {"member": "PtBr(CO)2", "ωB97M-V": 8.36, "PBE0-D3(BJ)": 8.37, "r²SCAN-D4": 8.42, "B2GP-PLYP-D3(BJ)": 8.32, "CCSD(T)": 8.3}], "agreement": {"margin": 0.05, "all methods": {"on_each_member's_sign": {"agree": 3, "disagree": 0}, "on_each_pair's_order": {"agree": 3, "disagree": 0}}, "PBE0-D3(BJ) against ωB97M-V": {"on_each_member's_sign": {"agree": 3, "disagree": 0}, "on_each_pair's_order": {"agree": 3, "disagree": 0}, "mean_difference": -0.0467, "mean_absolute_difference_as_percent_of_the_mean_size": 0.6, "mean_absolute_difference_in_changes_between_members_as_percent_of_their_mean_size": 8.3}, "r²SCAN-D4 against ωB97M-V": {"on_each_member's_sign": {"agree": 3, "disagree": 0}, "on_each_pair's_order": {"agree": 3, "disagree": 0}, "mean_difference": -0.1, "mean_absolute_difference_as_percent_of_the_mean_size": 1.5, "mean_absolute_difference_in_changes_between_members_as_percent_of_their_mean_size": 22.0}, "B2GP-PLYP-D3(BJ) against ωB97M-V": {"on_each_member's_sign": {"agree": 3, "disagree": 0}, "on_each_pair's_order": {"agree": 3, "disagree": 0}, "mean_difference": -0.0667, "mean_absolute_difference_as_percent_of_the_mean_size": 0.7, "mean_absolute_difference_in_changes_between_members_as_percent_of_their_mean_size": 9.1}, "CCSD(T) against ωB97M-V": {"on_each_member's_sign": {"agree": 3, "disagree": 0}, "on_each_pair's_order": {"agree": 3, "disagree": 0}, "mean_difference": -0.0867, "mean_absolute_difference_as_percent_of_the_mean_size": 0.9, "mean_absolute_difference_in_changes_between_members_as_percent_of_their_mean_size": 12.1}}}, {"quantity": "the adiabatic electron affinity, in eV", "methods_and_checks": ["Single points in PySCF, in a triple-zeta basis with diffuse functions (quadruple zeta for CCSD(T)), on ωB97X-D3(BJ) structures, with a shared spin–orbit shift and, unless the value is vertical, zero-point energy. A member may never have been made. Each ion has the lowest form that any start reached. Other isomers weren't searched for, and may lie lower. The check that follows covers only the members that are marked as within it. On 36 measured adiabatic electron affinities of transition metals' compounds (mostly oxides and carbonyls, with only two halides), ωB97M-V is off by a mean of 0.20 eV (9.8%), which passes the limit of 12% that was set beforehand, as do its trends."], "members": [{"member": "PtBr", "note": "ωB97M-V is 0.38 eV from CCSD(T) for this value, so the main value is unsure. The spin–orbit shift, which is only rough for a transition metal's ions, is 0.34 eV for this value. Its own record has more doubts.", "ωB97M-V": 2.04, "PBE0-D3(BJ)": 2.16, "r²SCAN-D4": 2.35, "B2GP-PLYP-D3(BJ)": 2.37, "CCSD(T)": 2.41}, {"member": "PtBr(CO)", "note": "ωB97M-V is 0.42 eV from CCSD(T) for this value, so the main value is unsure. The spin–orbit shift, which is only rough for a transition metal's ions, is 0.32 eV for this value.", "ωB97M-V": 3.34, "PBE0-D3(BJ)": 3.5, "r²SCAN-D4": 3.7, "B2GP-PLYP-D3(BJ)": 3.83, "CCSD(T)": 3.77}, {"member": "PtBr(CO)2", "ωB97M-V": 3.07, "PBE0-D3(BJ)": 3.14, "r²SCAN-D4": 3.21, "B2GP-PLYP-D3(BJ)": 3.36, "CCSD(T)": 3.22}], "agreement": {"margin": 0.05, "all methods": {"on_each_member's_sign": {"agree": 3, "disagree": 0}, "on_each_pair's_order": {"agree": 3, "disagree": 0}}, "PBE0-D3(BJ) against ωB97M-V": {"on_each_member's_sign": {"agree": 3, "disagree": 0}, "on_each_pair's_order": {"agree": 3, "disagree": 0}, "mean_difference": 0.117, "mean_absolute_difference_as_percent_of_the_mean_size": 4.1, "mean_absolute_difference_in_changes_between_members_as_percent_of_their_mean_size": 6.9}, "r²SCAN-D4 against ωB97M-V": {"on_each_member's_sign": {"agree": 3, "disagree": 0}, "on_each_pair's_order": {"agree": 3, "disagree": 0}, "mean_difference": 0.27, "mean_absolute_difference_as_percent_of_the_mean_size": 9.6, "mean_absolute_difference_in_changes_between_members_as_percent_of_their_mean_size": 16.9}, "B2GP-PLYP-D3(BJ) against ωB97M-V": {"on_each_member's_sign": {"agree": 3, "disagree": 0}, "on_each_pair's_order": {"agree": 3, "disagree": 0}, "mean_difference": 0.37, "mean_absolute_difference_as_percent_of_the_mean_size": 13.1, "mean_absolute_difference_in_changes_between_members_as_percent_of_their_mean_size": 15.4}, "CCSD(T) against ωB97M-V": {"on_each_member's_sign": {"agree": 3, "disagree": 0}, "on_each_pair's_order": {"agree": 3, "disagree": 0}, "mean_difference": 0.317, "mean_absolute_difference_as_percent_of_the_mean_size": 11.2, "mean_absolute_difference_in_changes_between_members_as_percent_of_their_mean_size": 21.5}}}, {"quantity": "the peak of the total cross section for ionisation by electrons, in Å²", "methods_and_checks": ["The binary-encounter-Bethe (BEB) model, on PySCF's Hartree–Fock orbitals with its threshold moved to DFT's ionisation energy, or on G₀W₀'s levels from ωB97X-D3(BJ). Both have core potentials beyond Ne. On 1 measured peak cross section of a transition metal's compound, BEB on Hartree–Fock's levels is off by 0.30 Å² (2.0%), but that is too few to judge."], "members": [{"member": "PtBr", "BEB on Hartree–Fock's levels": 10.8, "BEB on G₀W₀'s levels": 12.1}, {"member": "PtBr(CO)", "BEB on Hartree–Fock's levels": 12.2, "BEB on G₀W₀'s levels": 13.8}, {"member": "PtBr(CO)2", "BEB on Hartree–Fock's levels": 14.0, "BEB on G₀W₀'s levels": 16.5}], "agreement": {"BEB on G₀W₀'s levels against BEB on Hartree–Fock's levels": {"on_each_member's_sign": {"agree": 3, "disagree": 0}, "on_each_pair's_order": {"agree": 3, "disagree": 0}, "mean_difference": 1.8, "mean_absolute_difference_as_percent_of_the_mean_size": 14.6, "mean_absolute_difference_in_changes_between_members_as_percent_of_their_mean_size": 37.5}}}, {"quantity": "the mean static electronic polarisability, in Å³", "methods_and_checks": ["ωB97M-V without its VV10 term, in PySCF, with all electrons in x2c-TZVPPall and diffuse functions. The polarisability is the electronic part alone, from the dipole in small static fields. The check that follows covers only the members that are marked as within it. On 16 measured polarisabilities (of hydrides, halides, three metallocenes and OsO4), ωB97M-V is off by a mean of 0.31 Å³ (3.6%), which passes the limit of 6% that was set beforehand, as do its trends."], "members": [{"member": "PtBr", "ωB97M-V": 9.77}, {"member": "PtBr(CO)", "ωB97M-V": 11.0}, {"member": "PtBr(CO)2", "ωB97M-V": 13.5}]}]}